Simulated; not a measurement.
{"formula": "CaZn2Cl6", "space_group": "C2/m", "property": "refractive index and optical absorption", "method": {"name": "r²SCAN+rVV10 by independent particles, moved to HSE06's gap, without excitons, local fields, phonons or spin–orbit coupling", "program": "dft", "known_error": "In our tests on 54 crystals with direct gaps over 1.2 eV, it missed the refractive index measured below the gap by 3% on average, while Abbe numbers were about a quarter too high, and absorption near the edge was often only half the measured."}, "notes": ["Local fields would lower the index and the absorption most for light polarised perpendicular to its layers. In our tests on four layered semiconductors, that index less the one within the layers was 0.2 to 0.6 too high, so a large birefringence may be half the real one, and a small one many times too small or of the wrong sign.", "The onsets rest on HSE06's gap, which is too narrow in such halides, and leave out excitons, which lower a real edge and so take back part of that error. In our tests on five, that gap lay from 1.5 eV under the measured edge of absorption to 0.3 above it.", "The remaining notes are on the crystal's structure and ground state.", "The gap of a halide in r²SCAN+rVV10 is typically 25 to 35% too narrow, by our tests."], "values": {"refractive_index_at_long_wavelengths": 1.71, "electronic_permittivity": 2.91, "refractive_index_at_589_nm": 1.73, "refractive_index_at_589_nm_by_polarisation": {"along c": 1.72, "along b": 1.73, "perpendicular to the bc plane": 1.74}, "birefringence_at_long_wavelengths": 0.012, "birefringence_at_589_nm": 0.013, "abbe_number": 43, "onset_of_direct_absorption_at_1_per_μm_eV": 5.72, "onset_above_band_gap_eV": 0.14, "onset_of_direct_absorption_at_10_per_μm_eV": 6.34, "direct_absorption_at_589_nm_per_μm": 0, "efficiency_of_an_ideal_solar_cell_0.5_μm_thick_by_direct_absorption_percent": 0.0}, "structure": {"cell": {"a": 12.382, "b": 3.82, "c": 9.94, "beta": 93.44}, "sites": [["Ca", "2a", 0, 0, 0], ["Zn", "4i", 0.2793, 0, 0.2859], ["Cl", "4i", 0.101, 0, 0.2466], ["Cl", "4i", 0.1586, 0, 0.6085], ["Cl", "4i", 0.3606, 0, 0.0785]], "relaxed_in": "r²SCAN+rVV10", "starting_structure": "a calculated one from the Alexandria database"}, "ground_state": {"method": "r²SCAN+rVV10", "program": "dft", "energy_above_hull_meV_per_atom": 44, "magnetic_order": "none"}, "notes_on_the_results": {"notes": ["Every transition is moved up by 0.95 eV, which makes the least direct gap 5.65 eV, as in HSE06. The band gap in HSE06 is 5.58 eV, and without phonons nothing is absorbed between the two.", "The transition across r²SCAN+rVV10's least direct gap, at Γ, is allowed: its Kane energy 2|p|²/m is 1.06 eV, as a mean over polarisations. Another strong transition lies only 0.09 eV higher, and isn't counted.", "Some polarisation reaches 1 per μm at 5.66 eV, and at 5.90 eV all of them do, a spread of 0.24 eV. The first polarisation lies along b and the last at 40° from a, 90° apart.", "Up to 13 eV, the mean ε₂, smoothed by 0.1 eV, has peaks of 3.2 at 8.2 eV, 4.3 at 9.6 eV and 3.8 at 11.3 eV."]}, "run_times": {"this_property": ["HSE06 single point with band energies (9 atoms, 24 k-points, bands at 3 k-points): 13 s on 16 vCPUs (Intel Xeon).", "r²SCAN+rVV10 single point with independent-particle optics (9 atoms, 80 k-points, 40-point k-mesh for the optics, 86 bands, k·p interpolation between the k-points): 32 s on 4 vCPUs (AMD EPYC).", "r²SCAN+rVV10 single point with independent-particle optics (9 atoms, 80 k-points, 1 k-point for the optics, 30 empty bands): 16 s on 4 vCPUs (AMD EPYC).", "Together these used 6.7 vCPU-minutes."]}}